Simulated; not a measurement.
{"formula": "GdFeO3", "space_group": "Pnma", "property": "how the gap and the moments change with volume and pressure", "method": {"name": "a calculation under pressure, starting from the crystal as relaxed in AM05", "program": "VASP 6.6.1", "run_in": "AM05", "as_run": ["VASP calculated the response to pressure, in AM05."], "in_general": "The crystal is held at 2% less and more volume, or 1% if its gap is narrow, with its shape and atoms relaxed, in the ground state's own method and magnetic order. The gap is that method's own, and not a hybrid's. No slope counts where the two sides differ widely, as when another band edge or spin state takes over. Our DFT code, VASP or ABINIT gives each cell's forces, stress, moments and levels. Our own scripts choose the cells, relax their atoms outside our DFT code, correct VASP's stress for its cutoff and take differences.", "caveats": ["The ground state's runs didn't search the filling of the open d or f shell, so a state of lower energy, perhaps with a gap, may have been missed."]}, "structure": {"cell": {"a": 5.556, "b": 7.472, "c": 5.208}, "sites": [["Gd", "4c", 0.0711, 0.25, 0.4817], ["Fe", "4a", 0, 0, 0], ["O", "4c", 0.4799, 0.25, 0.5873], ["O", "8d", 0.197, 0.5464, 0.6989]], "relaxed_in": "AM05", "starting_structure": "a measured one from the Crystallography Open Database"}, "values": {"gap's_slope_with_the_logarithm_of_the_volume_in_eV": null, "gap's_slope_with_pressure_in_meV_per_GPa": null, "least_direct_gap's_slope_with_the_logarithm_of_the_volume_in_eV": null, "growth_of_the_moments_for_1%_more_volume_in_%": null, "bulk_modulus_under_hydrostatic_pressure_in_GPa": null}, "notes_on_the_results": {"notes": ["VASP calculated the response to pressure, in AM05.", "Under pressure: no result. A strained cell's calculation didn't finish."]}, "run_times": {"this_calculation": ["The learned potential PET-OMat, finite-difference Hessian to precondition DFT's relaxation (40 atoms): 15 s on 4 vCPUs (AMD EPYC).", "VASP, AM05 relaxation in a fixed cell, unfinished (40 atoms, 210 k-points, spin-polarised): 5.0 h on 32 vCPUs (AMD EPYC).", "Together these used 160 vCPU-hours."]}}